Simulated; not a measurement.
{"title": "BCl₃(g) + H* → BCl₂* + HCl(g), at a surface Ge atom next to Si on H-covered Si(001)-2×1", "sort": "exchange with a surface group", "process": "epitaxy on Si from the vapour, or its doping, pretreatment or contamination", "equation": "BCl₃(g) + H* → BCl₂* + HCl(g)", "surface": "H-covered Si(001)-2×1: rows of dimers, eight to a cell. Each dangling bond bears H. The site is the two atoms of one dimer (Ge and Si), which each bear H. The step takes place at the first of those two atoms. In the equation, * marks a group on the surface.", "molecules": ["boron trichloride"], "series": [{"series": "exchange with a surface group, as the reaction changes (crystal: Si; face: (001)-2×1; cover of the other sites: H; at a surface Ge atom next to Si)", "what_changes": "the reaction", "here": "BCl₃(g) + H* → BCl₂* + HCl(g)"}, {"series": "exchange with a surface group, as the site's atoms change (reaction: BCl₃(g) + H* → BCl₂* + HCl(g); crystal: Si; face: (001)-2×1; cover of the other sites: H)", "what_changes": "the site's atoms", "here": "at a surface Ge atom next to Si"}], "method": {"slab": "The slab has 7 atomic layers, and was built at the bulk's r²SCAN+rVV10 lattice constants. Its lowest two layers are held, as is the underside's ending of H. The top's reconstruction and cover were chosen, and weren't tested against others. For this record DFT relaxed all but the 64 held atoms of the slab's 160 (GeSi₁₁₁H₄₈), in a periodic cell of 15.37 by 15.37 Å at 90° (2.36 nm²) that is 25 Å high.", "dft": "Plane-wave PAW DFT in our DFT code, with a cutoff of 510 eV (around which the plane waves fade out), the single k-point (0.25, 0.25), Gaussian smearing of 0.02 eV and a dipole correction. Each gas is one molecule in a box, at the same cutoff. Structures were converged on r²SCAN+rVV10's own forces, to 0.03 eV/Å unless a doubt says otherwise, by our optimiser, in which a learned potential only chooses the next point. Each energy is then a single point with a search for lower electronic states, magnetic ones included. The values in HSE06-D3(BJ), rev-vdW-DF2, RPBE and ωB97M-V are such single points on r²SCAN+rVV10's structures, and not those methods' own minima or saddles. RPBE has no dispersion term, so can put a state that dispersion binds, as it does a large adsorbed molecule, far too high.", "search": "Paths were searched with the potential PET-MAD (PET-MAD-S 1.6, learned from r²SCAN without spin), with D3(BJ) added. From 1 choice of reacting atoms it relaxed 111 poses with the bonds half made, tried to climb from 4 of them to saddles, and drove the bonds from 10 other starts, and found 14 paths, repeats included. 4 of the lowest paths were then tried in DFT. The record gives one that runs downhill from the gas if there is one, and otherwise the lowest, preferring those without side reactions. Each saddle has a negative curvature in DFT, and was followed down on both sides. A lower path, or another reaction altogether, may exist. Any barrier between the gas and the path's start wasn't searched for in DFT.", "clusters": "A value “on a cluster” is the slab's in ωB97M-V, plus the named method's less ωB97M-V's on H10BCl3GeSi3, which is cut from each structure around the reacting atoms, with H on its 8 cut bonds. A gas is its own cluster. Those runs are our DFT code's, all-electron and scalar-relativistic, with the functionals in x2c-TZVPPall with added diffuse functions, and with no counterpoise correction. CCSD(T) is on restricted Hartree–Fock orbitals, with a frozen core and frozen natural orbitals, in x2c-TZVPPall, and MP2 adds the step to x2c-QZVPPall with diffuse functions, without extrapolating. Whatever the cluster leaves out, such as most of a molecule's binding by dispersion, stays the hybrid's. As a test of the cut, the change from r²SCAN+rVV10 to ωB97M-V in the barrier differs by 0.03 eV between cluster and slab, or 3% of that value.", "zero_point_terms": "They are harmonic, from the vibrations of 10 atoms at and around the reacting bonds, with all the others held. Each is for r²SCAN+rVV10's own states, and needn't suit a method whose value is between others.", "warnings": "The optimiser's points go through the program's interface for dynamics, which can warn of a trajectory's energy whenever the search jumps to an unrelated structure. A real change of electronic state at a given structure shows against its single point, and is then listed as a doubt."}, "known_errors": ["This sort of step hasn't been checked against measurements. Where 17 of our saddles' energies from the gas were set against experiments, mostly for small molecules on silicon and metals, r²SCAN+rVV10 was off by 0.38 eV on average (70% of their mean size), and too low in 16. On the same structures the error was 0.30 eV (55%) in rev-vdW-DF2, 0.28 eV (51%) in RPBE.", "In 94 random steps of this kind, a second search with two to four times the tries found a path more than 0.1 eV lower, or one with no barrier, in 6, where barriers averaged 1.0 eV. Six slower ones hadn't ended, and neither search can find a mechanism that wasn't among its routes.", "On our structures, mostly of non-metals, VASP's single points repeated 133 of r²SCAN+rVV10's barriers to 0.008 eV on average (1% of their mean size), and 159 reaction energies to 0.012 eV (1%). A finer k-mesh moved such values by under 0.01 eV on average (under 1%), and by 0.17 eV at most.", "Energies are electronic ones, extrapolated to no smearing, with no zero-point, thermal or entropy terms and no spin–orbit coupling. They hold for this slab and coverage, and the slab's size wasn't varied for this case."], "reacting_bonds": {"site_and_mechanism": "the two bonds swap partners", "bonds_to_form": ["B161–Ge11", "Cl162–H159"], "bonds_to_break": ["Ge11–H159"], "bonds_free_to_break_or_stay": ["B161–Cl162"]}, "outcome": "One saddle was found on the path.", "values": [{"quantity": "barrier", "definition": "The energy of the saddle less that of the adsorbed complex. The path itself starts 0.06 eV above the latter, and no barrier between those two was calculated.", "eV": {"r²SCAN+rVV10": 1.37, "CCSD(T) on a cluster": 1.61, "HSE06-D3(BJ)": 1.38, "rev-vdW-DF2": 1.29, "RPBE": 1.63, "ωB97M-V": 1.65}, "agreement": "The slab's 4 methods with dispersion span 0.36 eV, or 26% of r²SCAN+rVV10's value.", "zero_point_term_to_add_eV": {"r²SCAN+rVV10": -0.07}}, {"quantity": "saddle's energy from the gas", "definition": "The energy of the saddle less that of the reactants apart. It's negative where the saddle lies below the gas's level.", "eV": {"r²SCAN+rVV10": 1.11, "CCSD(T) on a cluster": 1.3, "HSE06-D3(BJ)": 1.03, "rev-vdW-DF2": 1.04, "RPBE": 1.84, "ωB97M-V": 1.33}, "agreement": "The slab's 4 methods with dispersion agree on the sign, and span 0.30 eV, or 27% of r²SCAN+rVV10's value. RPBE, without dispersion, has the same sign as r²SCAN+rVV10.", "zero_point_term_to_add_eV": {"r²SCAN+rVV10": -0.06}}, {"quantity": "reverse barrier", "definition": "The energy of the saddle less that of the path's end.", "eV": {"r²SCAN+rVV10": 0.76, "CCSD(T) on a cluster": 1.07, "HSE06-D3(BJ)": 0.84, "rev-vdW-DF2": 0.72, "RPBE": 0.9, "ωB97M-V": 1.05}, "agreement": "The slab's 4 methods with dispersion span 0.33 eV, or 43% of r²SCAN+rVV10's value.", "zero_point_term_to_add_eV": {"r²SCAN+rVV10": -0.05}}, {"quantity": "largest rise", "definition": "Each method's own largest rise from one state to a later one, between the reactants and the products, among the states that it calculated. In r²SCAN+rVV10 it's from the adsorbed complex to the saddle.", "eV": {"r²SCAN+rVV10": 1.37, "CCSD(T) on a cluster": 1.61, "HSE06-D3(BJ)": 1.38, "rev-vdW-DF2": 1.29, "RPBE": 1.84, "ωB97M-V": 1.65}, "agreement": "The slab's 4 methods with dispersion span 0.36 eV, or 26% of r²SCAN+rVV10's value.", "zero_point_term_to_add_eV": {"r²SCAN+rVV10": -0.07}}, {"quantity": "adsorption energy", "definition": "The energy of the adsorbed complex less that of the reactants apart. It's negative where the gas binds, before it reacts. Only places near the reacting sites were searched.", "eV": {"r²SCAN+rVV10": -0.25, "CCSD(T) on a cluster": -0.31, "HSE06-D3(BJ)": -0.35, "rev-vdW-DF2": -0.25, "RPBE": 0.21, "ωB97M-V": -0.32}, "agreement": "The slab's 4 methods with dispersion agree on the sign, and span 0.10 eV, or 40% of r²SCAN+rVV10's value. RPBE, without dispersion, has the opposite sign to r²SCAN+rVV10.", "zero_point_term_to_add_eV": {"r²SCAN+rVV10": 0.01}}, {"quantity": "reaction energy", "definition": "The energy of the products apart less that of the reactants apart. It's negative where the step releases energy. The surface after was relaxed from this path's end, and may not be in its lowest form.", "eV": {"r²SCAN+rVV10": 0.53, "CCSD(T) on a cluster": 0.41, "HSE06-D3(BJ)": 0.39, "rev-vdW-DF2": 0.48, "RPBE": 0.78, "ωB97M-V": 0.48}, "agreement": "The slab's 4 methods with dispersion agree on the sign, and span 0.14 eV, or 26% of r²SCAN+rVV10's value. RPBE, without dispersion, has the same sign as r²SCAN+rVV10.", "zero_point_term_to_add_eV": {"r²SCAN+rVV10": -0.04}}, {"quantity": "reaction energy before anything leaves", "definition": "The energy of the path's end less that of the reactants apart.", "eV": {"r²SCAN+rVV10": 0.35, "CCSD(T) on a cluster": 0.23, "HSE06-D3(BJ)": 0.19, "rev-vdW-DF2": 0.32, "RPBE": 0.93, "ωB97M-V": 0.28}, "agreement": "The slab's 4 methods with dispersion agree on the sign, and span 0.16 eV, or 46% of r²SCAN+rVV10's value. RPBE, without dispersion, has the same sign as r²SCAN+rVV10.", "zero_point_term_to_add_eV": {"r²SCAN+rVV10": -0.01}}, {"quantity": "desorption energy of what leaves", "definition": "The energy of the products apart less that of the path's end. It includes the surface's relaxation afterwards, and no barrier to it was searched for.", "eV": {"r²SCAN+rVV10": 0.19, "CCSD(T) on a cluster": 0.18, "HSE06-D3(BJ)": 0.2, "rev-vdW-DF2": 0.16, "RPBE": -0.16, "ωB97M-V": 0.2}, "agreement": "The slab's 4 methods with dispersion agree on the sign, and span 0.04 eV, or 21% of r²SCAN+rVV10's value. RPBE, without dispersion, has the opposite sign to r²SCAN+rVV10.", "zero_point_term_to_add_eV": {"r²SCAN+rVV10": -0.03}}], "rate_constants": {"about": "log₁₀ of rates in s⁻¹ over one saddle at one site, by harmonic transition-state theory. Each takes its method's energies, and r²SCAN+rVV10's quantum vibrations of the atoms that the zero-point terms cover, with those under 50 cm⁻¹ raised to that. The spread is that of the methods with dispersion. It isn't the whole error, since tunnelling, other paths, anharmonic motion and the other atoms' entropy are left out. None is given where a barrier is too low for the theory, or from a molecule that the method binds by under 3kT. They haven't been checked against measurements, and aren't rates of growth or etching.", "tables": [{"of": "From the gas over the saddle. It's for a free site and an ideal gas at 1 Torr, and holds while adsorbed molecules mostly desorb again. None is given where they would mostly fill the site.", "rates": [{"celsius": 400, "log10_per_second": {"r²SCAN+rVV10": -6.3, "CCSD(T) on a cluster": -7.7, "HSE06-D3(BJ)": -5.7, "rev-vdW-DF2": -5.7, "RPBE": -11.7, "ωB97M-V": -7.9}, "spread_in_decades": 2.2}, {"celsius": 600, "log10_per_second": {"r²SCAN+rVV10": -4.2, "CCSD(T) on a cluster": -5.3, "HSE06-D3(BJ)": -3.8, "rev-vdW-DF2": -3.8, "RPBE": -8.4, "ωB97M-V": -5.5}, "spread_in_decades": 1.7}, {"celsius": 800, "log10_per_second": {"r²SCAN+rVV10": -2.9, "CCSD(T) on a cluster": -3.8, "HSE06-D3(BJ)": -2.5, "rev-vdW-DF2": -2.6, "RPBE": -6.3, "ωB97M-V": -3.9}, "spread_in_decades": 1.4}, {"celsius": 1000, "log10_per_second": {"r²SCAN+rVV10": -2.0, "CCSD(T) on a cluster": -2.7, "HSE06-D3(BJ)": -1.6, "rev-vdW-DF2": -1.7, "RPBE": -4.8, "ωB97M-V": -2.8}, "spread_in_decades": 1.2}]}, {"of": "From the adsorbed complex over the saddle. The molecule can desorb instead, so this doesn't rank gases by how readily they react.", "rates": [{"celsius": 400, "log10_per_second": {"r²SCAN+rVV10": 2.6, "CCSD(T) on a cluster": 0.7, "HSE06-D3(BJ)": 2.5, "rev-vdW-DF2": 3.1, "RPBE": null, "ωB97M-V": 0.4}, "spread_in_decades": 2.7}, {"celsius": 600, "log10_per_second": {"r²SCAN+rVV10": 4.8, "CCSD(T) on a cluster": 3.4, "HSE06-D3(BJ)": 4.8, "rev-vdW-DF2": 5.3, "RPBE": null, "ωB97M-V": 3.2}, "spread_in_decades": 2.1}, {"celsius": 800, "log10_per_second": {"r²SCAN+rVV10": null, "CCSD(T) on a cluster": 5.1, "HSE06-D3(BJ)": 6.2, "rev-vdW-DF2": null, "RPBE": null, "ωB97M-V": 4.9}}, {"celsius": 1000, "log10_per_second": {"r²SCAN+rVV10": null, "CCSD(T) on a cluster": null, "HSE06-D3(BJ)": 7.2, "rev-vdW-DF2": null, "RPBE": null, "ωB97M-V": null}}]}, {"of": "Backwards from the path's end over the saddle. The molecule can desorb instead, so this doesn't rank gases by how readily they react.", "rates": [{"celsius": 400, "log10_per_second": {"r²SCAN+rVV10": null, "CCSD(T) on a cluster": null, "HSE06-D3(BJ)": 5.5, "rev-vdW-DF2": null, "RPBE": null, "ωB97M-V": null}}]}]}, "states": {"about": "All of these are r²SCAN+rVV10's, unless a key names another method. An atom's number is its place in the cell, and a bonded neighbour is any atom within about 1.3 times the sum of the covalent radii, which at a saddle can be a mere contact. Energies count from the surface before the step, with any arriving gas far away. An imaginary wavenumber is from DFT's curvature along a direction that the optimiser's model gave, so its size is a lower limit. Stiff vibrations are the harmonic ones above 1300 cm⁻¹, of the atoms around the reacting bonds alone. Bader's charges are left out where their basins were doubtful, and on a slab with covalent bonds between like atoms, where their signs can mislead. Löwdin's are on another scale, and are too positive by the electrons that their orbitals miss, as their mean shows. A slab's gap and edges are those of the whole thin slab at its k-points, surface states and underside included, so they aren't the material's own. Those points omit Γ, so they can overstate even the slab's gap, and serve only to compare states. Where a molecule has no bound empty level, its LUMO is a state of its box. The dipole is the whole cell's, and is positive where its positive end is on top.", "in_order": [{"state": "the surface before the step", "is": "a minimum", "lengths_Å": {"Ge11–H159": 1.54}, "stiff_vibrations_per_cm": [2064, 2160], "bonded_neighbours_Å": {"Ge11": "H159 1.54, Si23 2.39, Si27 2.39, Si12 2.45", "H159": "Ge11 1.54"}, "loewdin_charges_e": {"Ge11": 0.03, "H159": -0.01, "mean of all atoms": 0.04}, "gap_eV": {"r²SCAN+rVV10": 1.98, "HSE06-D3(BJ)": 2.44}, "band_edges_from_the_vacuum_eV": {"r²SCAN+rVV10": {"highest_filled": -5.37, "lowest_empty": -3.39}, "HSE06-D3(BJ)": {"highest_filled": -5.62, "lowest_empty": -3.18}}, "dipole_e_Å": 0.21}, {"state": "the arriving gas", "is": "a molecule of BCl₃", "lengths_Å": {"B161–Cl162": 1.74}, "bonded_neighbours_Å": {"B161": "Cl162 1.74, Cl163 1.74, Cl164 1.74", "Cl162": "B161 1.74"}, "loewdin_charges_e": {"B161": 0.2, "Cl162": 0.01, "mean of all atoms": 0.06}, "homo_lumo_gap_eV": {"r²SCAN+rVV10": 5.6, "HSE06-D3(BJ)": 6.52}}, {"state": "the adsorbed complex", "is": "a minimum off the path, the lowest that was found with the gas whole, which may lie at another site", "energy_eV": -0.25, "lengths_Å": {"B161–Cl162": 1.74, "B161–H159": 2.55, "Cl162–H157": 3.05}, "stiff_vibrations_per_cm": [2070, 2160], "bonded_neighbours_Å": {"H157": "Si15 1.49", "H159": "Ge11 1.54", "B161": "Cl164 1.74, Cl163 1.74, Cl162 1.74", "Cl162": "B161 1.74"}, "loewdin_charges_e": {"H157": -0.04, "H159": -0.04, "B161": 0.18, "Cl162": 0.01, "mean of all atoms": 0.04}, "gap_eV": {"r²SCAN+rVV10": 1.98, "HSE06-D3(BJ)": 2.44}, "dipole_e_Å": 0.2}, {"state": "the path's start", "is": "a minimum", "energy_eV": -0.2, "lengths_Å": {"B161–Ge11": 2.98, "Cl162–H159": 2.45, "Ge11–H159": 1.62, "B161–Cl162": 1.79}, "other_bonds_since_the_reactants": "H159–B161 formed"}, {"state": "the saddle", "is": "a saddle", "energy_eV": 1.11, "lengths_Å": {"B161–Ge11": 2.22, "Cl162–H159": 1.56, "Ge11–H159": 1.97, "B161–Cl162": 2.33}, "angles_deg": {"H159–Ge11–B161": 40, "Cl162–B161–Ge11": 102, "Ge11–H159–Cl162": 178, "B161–Cl162–H159": 38}, "imaginary_wavenumber_per_cm": 651, "stiff_vibrations_per_cm": [1399, 2178], "bonded_neighbours_Å": {"Ge11": "B161 2.22, Si23 2.40, Si27 2.41, Si12 2.44", "H159": "B161 1.45, Cl162 1.56", "B161": "H159 1.45, Cl163 1.76, Cl164 1.76, Cl162 2.33, Ge11 2.22", "Cl162": "H159 1.56, B161 2.33"}, "loewdin_charges_e": {"Ge11": 0.07, "H159": 0.22, "B161": 0.01, "Cl162": -0.2, "mean of all atoms": 0.04}, "gap_eV": {"r²SCAN+rVV10": 1.98, "HSE06-D3(BJ)": 2.43}, "dipole_e_Å": -0.13}, {"state": "the path's end", "is": "a minimum", "energy_eV": 0.35, "lengths_Å": {"B161–Ge11": 2.05, "Cl162–H159": 1.29, "Ge11–H159": 3.68, "B161–Cl162": 3.35}, "stiff_vibrations_per_cm": [2091, 2835], "bonded_neighbours_Å": {"Ge11": "B161 2.05, Si27 2.39, Si23 2.41, Si12 2.45", "H159": "Cl162 1.29", "B161": "Cl163 1.75, Cl164 1.75, Ge11 2.05", "Cl162": "H159 1.29"}, "loewdin_charges_e": {"Ge11": 0.02, "H159": 0.26, "B161": 0.02, "Cl162": -0.17, "mean of all atoms": 0.04}, "gap_eV": {"r²SCAN+rVV10": 1.98, "HSE06-D3(BJ)": 2.43}, "dipole_e_Å": 0.06}, {"state": "the surface after the step", "is": "a minimum", "lengths_Å": {"B161–Ge11": 2.05}, "stiff_vibrations_per_cm": [2159], "bonded_neighbours_Å": {"Ge11": "B161 2.05, Si27 2.39, Si23 2.41, Si12 2.45", "B161": "Cl163 1.75, Cl164 1.75, Ge11 2.05"}, "loewdin_charges_e": {"Ge11": 0.02, "B161": 0.03, "mean of all atoms": 0.04}, "gap_eV": {"r²SCAN+rVV10": 1.98, "HSE06-D3(BJ)": 2.44}, "band_edges_from_the_vacuum_eV": {"r²SCAN+rVV10": {"highest_filled": -5.42, "lowest_empty": -3.44}, "HSE06-D3(BJ)": {"highest_filled": -5.67, "lowest_empty": -3.24}}, "dipole_e_Å": 0.14}, {"state": "the leaving gas", "is": "a molecule of HCl", "lengths_Å": {"Cl162–H159": 1.28}, "stiff_vibrations_per_cm": [2969], "bonded_neighbours_Å": {"H159": "Cl162 1.28", "Cl162": "H159 1.28"}, "loewdin_charges_e": {"H159": 0.28, "Cl162": -0.19, "mean of all atoms": 0.05}, "homo_lumo_gap_eV": {"r²SCAN+rVV10": 7.77, "HSE06-D3(BJ)": 8.29}}]}, "structures": {"about": "Positions in Å of the reacting groups and the atoms that hold them, with the vacuum along +z. The slab is periodic in its plane, so two bonded atoms may be printed a cell apart. The minima and saddles are r²SCAN+rVV10's.", "the path's start": "Ge11 8.47 7.69 14.87; Si12 10.90 7.69 14.99; Si23 7.78 5.69 13.77; Si27 7.77 9.67 13.74; H159 7.89 7.72 16.38; B161 7.49 7.09 17.63; Cl162 7.17 8.59 18.55; Cl163 8.95 6.15 18.08; Cl164 6.05 6.13 17.14", "the saddle": "Ge11 8.46 7.66 14.98; Si12 10.90 7.70 14.99; Si23 7.79 5.70 13.75; Si27 7.78 9.64 13.78; H159 7.85 8.45 16.68; B161 7.71 7.05 16.98; Cl162 7.43 9.10 18.04; Cl163 8.97 6.22 17.89; Cl164 6.08 6.36 16.92", "the path's end": "Ge11 8.39 7.70 15.04; Si12 10.84 7.68 14.97; Si23 7.80 5.74 13.77; Si27 7.79 9.64 13.77; H159 10.70 8.92 17.64; B161 7.59 7.62 16.92; Cl162 9.87 9.63 18.33; Cl163 8.10 6.40 18.06; Cl164 6.30 8.71 17.37"}, "run_times": ["relaxations with the learned potential PET-MAD and D3(BJ) (160 atoms): 20 s on 8 vCPUs (Intel Xeon).", "search for the step's paths with the learned potential PET-MAD and D3(BJ) (164 atoms): 1,361 s on 16 vCPUs (AMD EPYC).", "r²SCAN+rVV10 relaxation in our DFT code, with the learned potential PET-MAD choosing the steps, 4 runs (160 to 164 atoms): 55 to 102 s each on 16 vCPUs (AMD EPYC).", "r²SCAN+rVV10 single point in our DFT code, with a search for lower electronic states, 7 runs (160 to 164 atoms): 149 to 228 s each on 16 vCPUs (AMD EPYC, Intel Xeon).", "r²SCAN+rVV10 relaxation of a molecule in our DFT code, with the learned potential PET-MAD choosing the steps, 2 runs (2 to 4 atoms): 14 to 30 s each on 8 vCPUs (AMD EPYC).", "r²SCAN+rVV10 single point of a molecule in our DFT code, with a search for lower electronic states, 2 runs (2 to 4 atoms): 15 to 31 s each on 8 vCPUs (AMD EPYC, Intel Xeon).", "r²SCAN+rVV10 search for saddles and their ends in our DFT code, with the learned potential PET-MAD choosing the steps (164 atoms): 1,654 s on 16 vCPUs (AMD EPYC).", "rev-vdW-DF2 single point of a molecule in our DFT code, with a search for lower electronic states, 2 runs (2 to 4 atoms): 16 to 17 s each on 8 vCPUs (AMD EPYC).", "RPBE single point of a molecule in our DFT code, with a search for lower electronic states, 2 runs (2 to 4 atoms): 9 to 11 s each on 8 vCPUs (AMD EPYC).", "HSE06-D3(BJ) single point of a molecule in our DFT code, with a search for lower electronic states, 2 runs (2 to 4 atoms): 19 to 21 s each on 8 vCPUs (AMD EPYC).", "ωB97M-V single point of a molecule in our DFT code, with a search for lower electronic states, 2 runs (2 to 4 atoms): 33 to 43 s each on 8 vCPUs (AMD EPYC).", "rev-vdW-DF2 single point in our DFT code, with a search for lower electronic states (160 atoms): 77 s on 16 vCPUs (AMD EPYC).", "RPBE single point in our DFT code, with a search for lower electronic states (160 atoms): 61 s on 16 vCPUs (AMD EPYC).", "HSE06-D3(BJ) single point in our DFT code, with a search for lower electronic states (160 atoms): 28 s on one H200.", "ωB97M-V single point in our DFT code, with a search for lower electronic states (160 atoms): 63 s on one H200.", "rev-vdW-DF2 single points on 4 structures in our DFT code, with a search for lower electronic states (164 atoms): 431 s on 16 vCPUs (AMD EPYC).", "RPBE single points on 4 structures in our DFT code, with a search for lower electronic states (164 atoms): 310 s on 16 vCPUs (AMD EPYC).", "HSE06-D3(BJ) single points on 4 structures in our DFT code, with a search for lower electronic states (164 atoms): 96 s on one H200.", "ωB97M-V single points on 4 structures in our DFT code, with a search for lower electronic states (164 atoms): 267 s on one H200.", "r²SCAN+rVV10 force constants by finite differences in our DFT code, 5 runs (160 to 164 atoms): 520 to 1,050 s each on 16 vCPUs (AMD EPYC).", "r²SCAN+rVV10 force constants by finite differences in our DFT code, 2 runs (2 to 4 atoms): 34 to 60 s each on 8 vCPUs (AMD EPYC).", "single points of a molecule or a capped cluster in HSE06-D3(BJ), ωB97M-V, r²SCAN+rVV10, in a triple-zeta basis, in our DFT code, 7 runs (2 to 18 atoms): 6 to 22 s each on 8 vCPUs (AMD EPYC).", "CCSD(T) of a molecule or a capped cluster in a triple-zeta basis, with MP2 in a quadruple-zeta one, in our DFT code, 3 runs (2 to 14 atoms): 7 to 51 s each on 8 vCPUs (AMD EPYC).", "CCSD(T) of a molecule or a capped cluster in a triple-zeta basis, with MP2 in a quadruple-zeta one, in our DFT code, 4 runs (16 to 18 atoms): 106 to 199 s each on 16 vCPUs (AMD EPYC)."]}